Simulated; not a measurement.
{"formula": "Cu3Ni4ZrO12", "space_group": "Im-3", "property": "magnetocrystalline anisotropy and orbital moments", "method": {"name": "r²SCAN with spin–orbit coupling, by second variation with a local stand-in for r²SCAN's exchange–correlation kernel in the spins' response", "program": "dft", "known_error": "On 20 ferromagnetic metals in our tests, given their measured structures and orders, it had the measured easy direction for 15 and the anisotropy constant within a factor of two for 10, but another order can reverse its sign."}, "notes": ["The finest k-mesh has 216 points, with 108 empty bands and a smearing of 0.1 eV.", "By its cubic symmetry the crystal has no anisotropy of second order.", "The remaining notes are on the crystal's structure and ground state.", "r²SCAN+U can choose the wrong magnetic order, or give one to a crystal that really has none."], "caution": "The crystal's structure or ground state is in some doubt; see the notes after the results.", "values": {"anisotropy_constant_MJ_per_m3": null}, "structure": {"cell": {"a": 7.162}, "sites": [["Cu", "6b", 0, 0.5, 0.5], ["Ni", "8c", 0.25, 0.25, 0.25], ["Zr", "2a", 0, 0, 0], ["O", "24g", 0, 0.1671, 0.2963]], "relaxed_in": "r²SCAN+U (U = 3 eV on Cu and 2.4 eV on Ni)", "starting_structure": "a calculated one from the Open Quantum Materials Database"}, "ground_state": {"method": "r²SCAN+U", "program": "dft", "energy_above_hull_meV_per_atom": 93, "magnetic_order": "ferromagnetic"}, "notes_on_the_results": {"notes": ["None of the figures below is given as a value, since it is an oxide or a halide that comes out as a metal, which is often false and then spoils the anisotropy.", "Spin–orbit coupling is added to the collinear state by second variation. In r²SCAN the spin moments within atomic spheres are Cu 0.24, Ni 0.95 μB. This calculation leaves out the U, so its moments and gap differ from the ground state's. The net spin moment gives μ₀M = 0.32 T.", "Orbital moments within atomic spheres, in second variation, with the spins along a, and positive where parallel to the atom's spin: Cu 0.012; Ni 0.035 μB.", "The remaining notes are on the crystal's structure and ground state.", "The Ni ions lie on a symmetry axis and, by a rough count from the net moment, may have their d level partly filled, and no run started from a Jahn–Teller distortion that alternates from ion to ion. So r²SCAN+U could have missed a gap that needs such a distortion, or an order of the orbitals or charges.", "The crystal comes out as a metal with its U, which suits insulators: a U favours moments, and an order of charges or orbitals that would open a gap can be missed."]}, "run_times": {"this_property": ["r²SCAN single point with force-theorem magnetic anisotropy (20 atoms, 6×6×6 k-mesh, spin-polarised): 28 s on 16 vCPUs (AMD EPYC)."]}}